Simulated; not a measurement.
{"formula": "Mg2ZnAl9", "space_group": "P4/mmm", "property": "electric field gradients and quadrupole couplings", "method": {"name": "r²SCAN", "program": "dft", "known_error": "In our tests on 74 crystals, 83 quadrupole couplings of various elements lay typically 10% from the measured ones, and within 25% four times in five, though small ones can be far off."}, "caution": "Some of these results are doubtful; see the notes after them.", "values": {"sites": null}, "structure": {"cell": {"a": 4.053, "c": 12.244}, "sites": [["Mg", "2g", 0, 0, 0.3311], ["Zn", "1a", 0, 0, 0], ["Al", "1c", 0.5, 0.5, 0], ["Al", "2e", 0, 0.5, 0.5], ["Al", "2h", 0.5, 0.5, 0.3301], ["Al", "4i", 0, 0.5, 0.1607]], "relaxed_in": "r²SCAN", "starting_structure": "a calculated one from the Alexandria database"}, "ground_state": {"method": "r²SCAN", "program": "dft", "energy_above_hull_meV_per_atom": 53, "magnetic_order": "none"}, "notes_on_the_results": {"notes": ["The gradients are for atoms at rest. Vzz is the tensor's principal value of largest size, in 10²¹ V/m², and η its asymmetry. C_Q is the size of eQVzz/h, for ²⁷Al, which has spin 5/2 and Q = +146.6 mb (Stone, IAEA, INDC(NDS)-0833, 2021). A site's number counts its element's sites in the structure's order. None is given as a value, since a gradient at Al didn't settle.", "At Al1, Vzz = −1.04 along c and η = 0, so ²⁷Al has C_Q = 3.68 MHz and its highest NQR line at 1.10 MHz.", "The gradient at Al2 didn't settle, since its Vzz of about +0.16 changes by 0.10 on a coarser mesh of k-points.", "At Al3, Vzz = +0.42 along c and η = 0, so ²⁷Al has C_Q = 1.47 MHz and its highest NQR line at 0.441 MHz.", "At Al4, Vzz = −0.25 at right angles to c and η = 0.32, so ²⁷Al has C_Q = 0.899 MHz and its highest NQR line at 0.264 MHz. A coarser mesh of k-points changes it by 18%.", "By Löwdin's projections, Al1's p orbital along the axis of Vzz holds 0.72 electrons, and the two across it 0.80 each on average; Al3's p orbital along the axis of Vzz holds 0.68 electrons, and the two across it 0.84 each on average; Al4's p orbital along the axis of Vzz holds 0.69 electrons, and the two across it 0.82 each on average. These counts move charge from anions to cations, so they compare only between sites with like neighbours, and to about 0.03 electron. In our tests an imbalance of under 0.2 electron followed the gradient poorly.", "Vzz at other sites: Mg −0.05, Zn +0.47. Vzz at Mg is unsure, since it changes much with the k-points.", "At another element's site that isn't called unsure, a coarser mesh of k-points may change the gradient by up to a quarter, or by 0.04 × 10²¹ V/m² where it is small."]}, "run_times": {"this_property": ["r²SCAN single point with electric field gradients (12 atoms, 968 k-points): 6 s on 16 vCPUs (AMD EPYC).", "r²SCAN single point with electric field gradients (12 atoms, 432 k-points): 13 s on 4 vCPUs (Intel Xeon).", "r²SCAN single point (12 atoms, 432 k-points): 15 s on 4 vCPUs (AMD EPYC).", "Together these used 3.5 vCPU-minutes."]}}